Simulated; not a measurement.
{"formula": "CaTeO3", "space_group": "P2_1/c", "property": "electric field gradients and quadrupole couplings", "method": {"name": "r²SCAN", "program": "dft", "known_error": "In our tests on 74 crystals, 83 quadrupole couplings of various elements lay typically 10% from the measured ones, and within 25% four times in five, though small ones can be far off."}, "notes": ["The gradients are for atoms at rest. Vzz is the tensor's principal value of largest size. A coupling is the size of eQVzz/h, for the isotope's tabulated quadrupole moment Q (Stone, IAEA, INDC(NDS)-0833, 2021). A site's number counts its element's sites in the structure's order.", "Spin–orbit coupling is left out, which can move the gradients at and beside Te. In our tests it moved some heavy elements' by next to nothing, and Bi's in Bi₂Se₃ by over half.", "The remaining notes are on the crystal's structure and ground state.", "A real form can lie above another if it is made at high pressure or temperature. DFT can also misrank two forms, as r²SCAN puts rutile above anatase, and hcp Co above bcc.", "The gap in r²SCAN is typically 20 to 30% too narrow, by our tests."], "caution": "Some of these results are doubtful; see the notes after them.", "structure": {"cell": {"a": 8.51, "b": 5.687, "c": 22.642, "beta": 110.7}, "sites": [["Ca", "4e", 0.0046, 0.1551, 0.3163], ["Ca", "4e", 0.021, 0.2304, 0.0587], ["Ca", "4e", 0.2963, 0.1709, 0.2237], ["Te", "4e", 0.2566, 0.6618, 0.336], ["Te", "4e", 0.3093, 0.2467, 0.4875], ["Te", "4e", 0.3263, 0.7329, 0.1255], ["O", "4e", 0.0771, 0.7405, 0.8589], ["O", "4e", 0.1473, 0.5846, 0.6292], ["O", "4e", 0.154, 0.0707, 0.7757], ["O", "4e", 0.193, 0.0082, 0.0082], ["O", "4e", 0.1631, 0.0216, 0.4976], ["O", "4e", 0.2079, 0.6023, 0.7744], ["O", "4e", 0.2367, 0.046, 0.6454], ["O", "4e", 0.245, 0.2753, 0.4006], ["O", "4e", 0.4689, 0.6582, 0.7046]], "relaxed_in": "r²SCAN", "starting_structure": "a measured one from the Crystallography Open Database"}, "values": {"sites": {"Ca1": {"Vzz_1e21_V_per_m2": 1.88, "asymmetry": 0.96, "isotope": "43Ca", "quadrupole_coupling_size_MHz": 1.86, "highest_NQR_line_MHz": 0.358}, "Ca2": {"Vzz_1e21_V_per_m2": 1.44, "asymmetry": 0.76, "isotope": "43Ca", "quadrupole_coupling_size_MHz": 1.42, "highest_NQR_line_MHz": 0.285}, "Ca3": {"Vzz_1e21_V_per_m2": 3.35, "asymmetry": 0.84, "isotope": "43Ca", "quadrupole_coupling_size_MHz": 3.31, "highest_NQR_line_MHz": 0.656}, "Te1": {"Vzz_1e21_V_per_m2": -46.5, "asymmetry": 0.19}, "Te2": {"Vzz_1e21_V_per_m2": -42.3, "asymmetry": 0.1}, "Te3": {"Vzz_1e21_V_per_m2": -45.9, "asymmetry": 0.06}, "O1": {"Vzz_1e21_V_per_m2": 11.1, "asymmetry": 0.18, "Vzz_axis": "towards a neighbouring Te", "isotope": "17O", "quadrupole_coupling_size_MHz": 6.89, "highest_NQR_line_MHz": 2.05}, "O2": {"Vzz_1e21_V_per_m2": 10.7, "asymmetry": 0.16, "Vzz_axis": "towards a neighbouring Te", "isotope": "17O", "quadrupole_coupling_size_MHz": 6.64, "highest_NQR_line_MHz": 1.98}, "O3": {"Vzz_1e21_V_per_m2": 11.3, "asymmetry": 0.16, "Vzz_axis": "towards a neighbouring Te", "isotope": "17O", "quadrupole_coupling_size_MHz": 7.0, "highest_NQR_line_MHz": 2.09}, "O4": {"Vzz_1e21_V_per_m2": 10.5, "asymmetry": 0.16, "Vzz_axis": "towards a neighbouring Te", "isotope": "17O", "quadrupole_coupling_size_MHz": 6.5, "highest_NQR_line_MHz": 1.94}, "O5": {"Vzz_1e21_V_per_m2": 10.7, "asymmetry": 0.2, "Vzz_axis": "towards a neighbouring Te", "isotope": "17O", "quadrupole_coupling_size_MHz": 6.65, "highest_NQR_line_MHz": 1.98}, "O6": {"Vzz_1e21_V_per_m2": 9.7, "asymmetry": 0.19, "Vzz_axis": "towards a neighbouring Te", "isotope": "17O", "quadrupole_coupling_size_MHz": 6.0, "highest_NQR_line_MHz": 1.79}, "O7": {"Vzz_1e21_V_per_m2": 9.51, "asymmetry": 0.15, "Vzz_axis": "towards a neighbouring Te", "isotope": "17O", "quadrupole_coupling_size_MHz": 5.89, "highest_NQR_line_MHz": 1.76}, "O8": {"Vzz_1e21_V_per_m2": 10.5, "asymmetry": 0.37, "Vzz_axis": "towards a neighbouring Te", "isotope": "17O", "quadrupole_coupling_size_MHz": 6.53, "highest_NQR_line_MHz": 1.91}, "O9": {"Vzz_1e21_V_per_m2": 9.59, "asymmetry": 0.41, "Vzz_axis": "towards a neighbouring Te", "isotope": "17O", "quadrupole_coupling_size_MHz": 5.93, "highest_NQR_line_MHz": 1.73}}}, "ground_state": {"method": "r²SCAN", "program": "dft", "energy_above_hull_meV_per_atom": 15, "magnetic_order": "none"}, "notes_on_the_results": {"notes": ["By Löwdin's projections, O1's p orbital along the axis of Vzz holds 1.47 electrons, and the two across it 1.79 each on average; O3's p orbital along the axis of Vzz holds 1.47 electrons, and the two across it 1.79 each on average; O5's p orbital along the axis of Vzz holds 1.47 electrons, and the two across it 1.79 each on average. These counts move charge from anions to cations, so they compare only between sites with like neighbours, and to about 0.03 electron. In our tests such counts followed large changes of a gradient, but not always those of about 10%.", "Where the asymmetry is near 1, Vzz's sign and axis say little.", "The remaining notes are on the crystal's structure and ground state.", "The crystal lies 15 meV per atom above another structure of this formula, in space group P4_3."]}, "run_times": {"this_property": ["r²SCAN single point with electric field gradients (60 atoms, 50 k-points): 49 s on 16 vCPUs (AMD EPYC).", "r²SCAN single point (60 atoms, 50 k-points): 1.8 min on 16 vCPUs (AMD EPYC).", "Together these used 42 vCPU-minutes."]}}